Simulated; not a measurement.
{"formula": "Cr2AlC", "space_group": "R3m", "property": "magnetic moments under pressure", "method": {"name": "r²SCAN, from cells of slightly less and more volume with the shape and atoms relaxed, at 0 K", "program": "dft", "known_error": "In our tests of r²SCAN on three strongly magnetic metals, the net moment's fall with pressure was within 12% of the measured one in two of them, but three times too small in YFe₂, and in 29 crystals whose d ln m/d ln V was 1 or more, another meta-GGA found no magnetic order in half, and typically differed by a factor of two in the rest."}, "notes": ["r²SCAN can give V, Cr or Mn moments that are too large, or that the real metal lacks, and may then make it far too soft. In one test, on ten metals in which a third or more of the atoms were of those elements and had at least 1 μB, three bulk moduli were 24 to 43% below the measured ones, and the rest within 18%.", "The remaining notes are on the crystal's structure and ground state.", "r²SCAN puts the magnetic metals Cr, Fe and Co too low in energy beside many of their compounds, so one that has been made can seem unstable, most of all where that element is among its competing phases.", "r²SCAN can give a metal moments that are too large, or that the real one lacks, and can choose the wrong order."], "caution": "The crystal's structure or ground state is in some doubt; see the notes after the results.", "structure": {"cell": {"a": 2.847, "c": 19.235}, "sites": [["Cr", "3a", 0, 0, 0], ["Cr", "3a", 0, 0, 0.2192], ["Al", "3a", 0, 0, 0.4424], ["C", "3a", 0, 0, 0.6099]], "relaxed_in": "r²SCAN", "starting_structure": "a calculated one from the Alexandria database"}, "values": {"log_moment_slope_with_log_volume": 2.04, "hydrostatic_bulk_modulus_GPa": 166}, "measured": ["Measured on Cr2AlC (P63/mmc): bulk modulus 138 GPa (sound velocities).", "Measured on Cr2AlC (P63/mmc): bulk modulus 165 GPa (powder, synchrotron X-ray diffraction in diamond-anvil cell).", "Measured on Cr2AlC (P63/mmc): bulk modulus 138 GPa (polycrystal, ultrasonic speeds of sound)."], "ground_state": {"method": "r²SCAN", "program": "dft", "energy_above_hull_meV_per_atom": 18, "magnetic_order": "antiferromagnetic"}, "notes_on_the_results": {"notes": ["With 2% less and more volume (steps of 0.02 in ln V), and the shape and atoms relaxed, in the same magnetic order, the pressure changes by +3.47 and −3.16 GPa, which is a bulk modulus of 166 GPa. Each 1% of volume changes a by 0.34% and c by 0.31%.", "The integral of the spin density's size, which is 0.89 μB per atom, changes by −4.14% when squeezed and by +4.01% when stretched, so d ln m/d ln V is 2.04.", "The remaining notes are on the crystal's structure and ground state.", "The crystal lies 18 meV per atom above another structure of this formula, one from the Materials Project in space group P6_3/mmc.", "In its magnetic order, a distortion strains the crystal by up to 0.8% and shifts atoms by up to 0.03 Å, which is averaged out in the structure that is given."]}, "run_times": {"this_property": ["r²SCAN relaxation in a fixed cell, 7 runs (8 atoms, 968 k-points, spin-polarised): from 16 s (1 step) to 31 s (4 steps) on 16 vCPUs (AMD EPYC), summing to 2.9 min."]}}